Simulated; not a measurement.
{"formula": "C13H12Br2N2Zn", "space_group": "P-1", "property": "effective masses", "method": {"name": "r²SCAN+rVV10 without spin–orbit coupling or phonons, as the bare bands' conductivity masses, averaged over each edge's carriers at 300 K", "program": "The DFT code and BoltzTraP2 26.3.1", "known_error": "We have no test on crystals of molecules or on bands as narrow as its electrons', whose masses depend strongly on the functional, and whose real carriers often hop as small polarons."}, "notes": ["A carrier's mass is the harmonic mean over directions.", "The distance to the next band is the least at one k-point, among the states within 0.1 eV of the edge.", "A density-of-states mass gives the effective density of states at 300 K, and can lie under the conductivity mass where a band isn't parabolic.", "Values are capped at 50 mₑ. A heavier mass is only rough, and the interpolation's noise can make it far too light.", "Coordinates of k are in the reciprocal axes of the conventional cell."], "caution": "The crystal's structure or ground state is in some doubt; see the notes after the results.", "values": {"electron_mass_mₑ": 10, "electron_masses_by_direction_mₑ": {"at 17° from b": 6.8, "at 11° from c": 7.8, "at 2° from the normal to the bc plane": "over 50"}, "electron_density_of_states_mass_mₑ": 8.8, "effective_density_of_conduction_states_at_300_K_per_cm3": 6.5e+20, "conduction_bottom_at": "zone-boundary point k = (0.5, 0, 0)", "distance_to_the_next_conduction_band_eV": 0.01, "hole_mass_mₑ": 2.3, "hole_masses_by_direction_mₑ": {"at 8° from a": 1.1, "at 10° from c": 2.5, "normal to the ac plane": "over 50"}, "hole_density_of_states_mass_mₑ": 3.0, "effective_density_of_valence_states_at_300_K_per_cm3": 1.3e+20, "valence_top_at": "zone-boundary point k = (0, 0.5, 0)", "distance_to_the_next_valence_band_eV": 0.34}, "structure": {"cell": {"a": 7.184, "b": 7.645, "c": 13.947, "alpha": 83.8, "beta": 88.67, "gamma": 63.84}, "sites": [["N", "2i", 0.1788, 0.1059, 0.3966], ["N", "2i", 0.2413, 0.0677, 0.2072], ["H", "2i", 0.04, 0.2746, 0.5072], ["H", "2i", 0.0861, 0.4696, 0.1055], ["H", "2i", 0.2314, 1.0077, 0.6368], ["H", "2i", 0.2589, 0.7237, 0.9553], ["H", "2i", 0.2464, 0.7615, 0.1301], ["H", "2i", 0.2541, -0.0125, 0.8365], ["H", "2i", 0.2451, 0.2886, 0.8908], ["H", "2i", 0.2478, 0.4734, 0.0095], ["H", "2i", 0.3574, 0.3525, 0.1241], ["H", "2i", 0.4395, 0.7723, 0.245], ["H", "2i", 0.4545, 0.3614, 0.5854], ["H", "2i", 0.4943, 0.6842, 0.5914], ["Zn", "2i", 0.0536, 0.3084, 0.2783], ["C", "2i", 0.1516, 0.1312, 0.4897], ["C", "2i", 0.2566, 0.8538, 0.9801], ["C", "2i", 0.2524, 0.8742, 0.0775], ["C", "2i", 0.2528, 0.0035, 0.9129], ["C", "2i", 0.2445, 0.046, 0.1081], ["C", "2i", 0.2383, 0.1993, 0.0409], ["C", "2i", 0.2445, 0.1734, 0.9434], ["C", "2i", 0.2329, 0.3823, 0.072], ["C", "2i", 0.2607, 0.9818, 0.5619], ["C", "2i", 0.3174, 0.9313, 0.3708], ["C", "2i", 0.3391, 0.9152, 0.268], ["C", "2i", 0.4051, 0.8016, 0.5361], ["C", "2i", 0.4341, 0.7755, 0.439], ["Br", "2i", 0.1094, 0.5793, 0.3105], ["Br", "2i", 0.2922, 0.6072, 0.765]], "relaxed_in": "r²SCAN+rVV10", "starting_structure": "a measured one from the Crystallography Open Database"}, "ground_state": {"method": "r²SCAN+rVV10", "program": "dft", "energy_above_hull_meV_per_atom": 185, "magnetic_order": "none"}, "notes_on_the_results": {"notes": ["Electrons, whose edge lies at the zone-boundary point k = (0.5, 0, 0): 6.84 mₑ at 17° from b, 7.80 at 11° from c and 62 at 2° from the normal to the bc plane, with a harmonic mean of 10.3. Their density-of-states mass, with all bands and valleys, is 8.79 mₑ. At the edge's own wavevector, the next band lies 0.10 eV higher. Among the states within 0.1 eV of the edge, that vertical distance falls to about 0.01 eV.", "Holes, whose edge lies at the zone-boundary point k = (0, 0.5, 0): 1.09 mₑ at 8° from a, 2.54 at 10° from c and 50 normal to the ac plane, with a harmonic mean of 2.26. Their density-of-states mass, with all bands and valleys, is 3.03 mₑ. At the edge's own wavevector, the next band lies 0.49 eV lower. Among the states within 0.1 eV of the edge, that vertical distance falls to about 0.34 eV.", "The remaining notes are on the crystal's structure and ground state.", "In our tests on crystals of molecules, so narrow a gap in r²SCAN+rVV10 was typically 25 to 40% narrower than HSE06's, which may itself be too narrow."]}, "run_times": {"this_property": ["r²SCAN+rVV10 single point with band energies, 5 runs (60 atoms, 18 k-points): from 23 s (bands at 52 k-points) to 2.1 min (bands at 320 k-points) on 16 vCPUs, summing to 5.5 min.", "BoltzTraP2, band interpolation and Boltzmann transport (60 atoms, 4 bands, 413 irreducible k-points): 4 s on 4 vCPUs (AMD EPYC).", "Together these used 88 vCPU-minutes."]}}